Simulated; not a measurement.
{"formula": "Ca2Pd6P", "space_group": "C2/m", "property": "plasma frequency and Fermi velocity", "method": {"name": "r²SCAN", "program": "The DFT code and BoltzTraP2 26.3.1", "known_error": "In our tests on 28 metals, its plasma frequencies missed the measured ones by 13% in the median and were mostly too high, most of all in the magnets Fe and FeSn, at 1.7 and 2.6 times the measured."}, "notes": ["BoltzTraP2 interpolated the bands from 962 irreducible k-points. The sums over the Fermi surface are at 300 K, without spin–orbit coupling. The plasma frequency is Drude's, unscreened. All electrons are taken to have one mean free path λ, which isn't calculated. Correlations that make electrons heavier are left out."], "structure": {"cell": {"a": 10, "b": 5.705, "c": 5.714, "beta": 106.33}, "sites": [["Ca", "4i", 0.3654, 0, 0.1851], ["Pd", "4i", 0.1208, 0, 0.7093], ["Pd", "8j", 0.1365, 0.254, 0.2945], ["P", "2a", 0, 0, 0]], "relaxed_in": "r²SCAN", "starting_structure": "a calculated one from the Alexandria database"}, "values": {"plasma_frequency_eV": 4.03, "rms_fermi_velocity_1e5_m_per_s": 5.52, "resistivity_times_mean_free_path_1e-16_ohm_m2": 18.3, "lowest_plasma_frequency_eV": 3.25, "highest_plasma_frequency_eV": 5.03, "resistivity_times_mean_free_path_along_best_axis_1e-16_ohm_m2": 12.2, "resistivity_times_mean_free_path_along_worst_axis_1e-16_ohm_m2": 27.1}, "ground_state": {"method": "r²SCAN", "program": "dft", "energy_above_hull_meV_per_atom": 82, "magnetic_order": "none"}, "notes_on_the_results": {"notes": ["The plasma frequency is 5.03 eV at 25° from [101], 3.60 at 6° from [10−1] and 3.25 along b, with a root mean square of 4.03. On their own k-mesh, these sums have 0.35 states per eV and atom at the Fermi level.", "The resistivity times λ is 12.2 × 10⁻¹⁶ Ω m² at 28° from [101], 22.3 at 3° from [10−1] and 27.1 along b, with a harmonic mean of 18.3.", "The remaining notes are on the crystal's structure and ground state.", "The crystal lies 82 meV per atom above another structure of this formula, one built by analogy with a form of Ca₂Pd₆Si, in space group R-3m."]}, "run_times": {"this_property": ["r²SCAN single point with band energies, 5 runs (9 atoms, 288 k-points): from 15 s (bands at 129 k-points) to 22 s (bands at 962 k-points) on 16 vCPUs (AMD EPYC), summing to 92 s.", "BoltzTraP2, band interpolation and Boltzmann transport, 3 runs (9 atoms, 3 bands): from 4 s (129 irreducible k-points) to 10 s (962 irreducible k-points) on 4 vCPUs (AMD EPYC), summing to 20 s.", "Together these used 26 vCPU-minutes."]}}